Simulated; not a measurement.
{"series": "infrared bands: dissociative adsorption, as the site's atoms change (reaction: B₂H₆(g) → BH₃* + BH₃(g); crystal: Si; face: (001)-2×1; cover of the other sites: H; site: the two atoms of one dimer)", "what_changes": "the site's atoms", "about": "These values are gathered from the members' own records, and the series may have further members that aren't given here. A pair of members is compared in the methods that have both. The methods disagree on it if two put it in opposite orders, each by more than any stated margin, and it's otherwise too close to tell if one is within that margin. Signs are counted likewise. A percentage is null where the mean size is within the margin. Agreement between methods doesn't show that they're right.", "quantities": [{"quantity": "the harmonic wavenumber of the mean M–H stretch of MH₂, after the step, in cm⁻¹", "methods_and_checks": ["Plane-wave PAW DFT on slabs in VASP 6.6.1, with each method's force constants at its own minimum, for the atoms around the named group alone. In the quantity's name, M stands for an added group's central atom, A for one of the face's own atoms other than C, N, O or a chalcogen, and Hal for a halogen. A mean is over r²SCAN+rVV10's modes of that motion, by our code's assignment, whatever their phase or intensity, so neither it nor a highest mode need be where a member's band peaks. The other methods' modes are matched to those. Anharmonicity, which these values lack, lowers a stretch of H by about 4%, or more if it's hydrogen-bonded. Against 31 measured bands of groups on semiconductors, r²SCAN+rVV10's wavenumbers (with anharmonicity for stretches of H, and otherwise harmonic) are a median 0.6% off, or 12 cm⁻¹, with 12 too high. 30 are within 6%, and the worst is 7% off. Of 23 differences of 20 cm⁻¹ or more between like bands, 23 have the right sign, and their median error is 30%. That passed our marks, which were a median of 2.5%, nine in ten within 6%, four signs in five, and differences to 50%."], "members": [{"member": "at the two atoms of one dimer (bare Si and bare Ge)", "note": "Here it's the mean B–H stretch of BH₂ on Ge and Si.", "r²SCAN+rVV10": 2577.0, "rev-vdW-DF2": 2521.0, "PBEsol": 2515.0}, {"member": "at the two atoms of one dimer (bare Si and bare Si)", "note": "Here it's the mean B–H stretch of BH₂ on two Si.", "r²SCAN+rVV10": 2558.0, "rev-vdW-DF2": 2500.0, "PBEsol": 2501.0}], "agreement": {"margin": 10.0, "all methods": {"on_each_member's_sign": {"agree": 2, "disagree": 0}, "on_each_pair's_order": {"agree": 1, "disagree": 0}}, "rev-vdW-DF2 against r²SCAN+rVV10": {"on_each_member's_sign": {"agree": 2, "disagree": 0}, "on_each_pair's_order": {"agree": 1, "disagree": 0}, "mean_difference": -57.0, "mean_absolute_difference_as_percent_of_the_mean_size": 2.2, "mean_absolute_difference_in_changes_between_members_as_percent_of_their_mean_size": 10.5}, "PBEsol against r²SCAN+rVV10": {"on_each_member's_sign": {"agree": 2, "disagree": 0}, "on_each_pair's_order": {"agree": 1, "disagree": 0}, "mean_difference": -59.5, "mean_absolute_difference_as_percent_of_the_mean_size": 2.3, "mean_absolute_difference_in_changes_between_members_as_percent_of_their_mean_size": 26.3}}}, {"quantity": "the harmonic wavenumber of the mean scissor of MH₂, after the step, in cm⁻¹", "methods_and_checks": ["Plane-wave PAW DFT on slabs in VASP 6.6.1, with each method's force constants at its own minimum, for the atoms around the named group alone. In the quantity's name, M stands for an added group's central atom, A for one of the face's own atoms other than C, N, O or a chalcogen, and Hal for a halogen. A mean is over r²SCAN+rVV10's modes of that motion, by our code's assignment, whatever their phase or intensity, so neither it nor a highest mode need be where a member's band peaks. The other methods' modes are matched to those. Anharmonicity, which these values lack, lowers a stretch of H by about 4%, or more if it's hydrogen-bonded. Against 31 measured bands of groups on semiconductors, r²SCAN+rVV10's wavenumbers (with anharmonicity for stretches of H, and otherwise harmonic) are a median 0.6% off, or 12 cm⁻¹, with 12 too high. 30 are within 6%, and the worst is 7% off. Of 23 differences of 20 cm⁻¹ or more between like bands, 23 have the right sign, and their median error is 30%. That passed our marks, which were a median of 2.5%, nine in ten within 6%, four signs in five, and differences to 50%."], "members": [{"member": "at the two atoms of one dimer (bare Si and bare Ge)", "note": "Here it's the mean scissor of BH₂ on Ge and Si.", "r²SCAN+rVV10": 1062.0, "rev-vdW-DF2": 1034.0, "PBEsol": 1011.0}, {"member": "at the two atoms of one dimer (bare Si and bare Si)", "note": "Here it's the mean scissor of BH₂ on two Si.", "r²SCAN+rVV10": 1059.0, "rev-vdW-DF2": 1029.0, "PBEsol": 1006.0}], "agreement": {"margin": 10.0, "all methods": {"on_each_member's_sign": {"agree": 2, "disagree": 0}, "on_each_pair's_order": {"agree": 0, "disagree": 0, "too_close_to_tell": 1}}, "rev-vdW-DF2 against r²SCAN+rVV10": {"on_each_member's_sign": {"agree": 2, "disagree": 0}, "on_each_pair's_order": {"agree": 0, "disagree": 0, "too_close_to_tell": 1}, "mean_difference": -29.0, "mean_absolute_difference_as_percent_of_the_mean_size": 2.7, "mean_absolute_difference_in_changes_between_members_as_percent_of_their_mean_size": null}, "PBEsol against r²SCAN+rVV10": {"on_each_member's_sign": {"agree": 2, "disagree": 0}, "on_each_pair's_order": {"agree": 0, "disagree": 0, "too_close_to_tell": 1}, "mean_difference": -52.0, "mean_absolute_difference_as_percent_of_the_mean_size": 4.9, "mean_absolute_difference_in_changes_between_members_as_percent_of_their_mean_size": null}}}]}